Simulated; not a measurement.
{"formula": "VRu", "space_group": "P2/m", "property": "altermagnetism and spin splitting", "method": {"name": "r²SCAN", "program": "dft", "known_error": "Its classing of a given order agreed with a second analysis for all 137 antiferromagnets in our tests, so it is as sure as the calculated order and structure."}, "notes": ["These values belong to the calculated collinear order, which may well not be the real one, and another order would have others.", "In the calculated order, spins are parallel out to 2.91 Å, and opposed in all of the V2–V2 pairs at 3.32 Å and in none at 3.84 Å. An element's sites are numbered as they come in the structure. The real crystal's pattern can be another.", "The remaining notes are on the crystal's structure and ground state.", "r²SCAN can give a metal moments that are too large, or that the real one lacks, and can choose the wrong order."], "caution": "The crystal's structure or ground state is in some doubt; see the notes after the results.", "structure": {"cell": {"a": 4.305, "b": 2.906, "c": 6.637, "beta": 103.88}, "sites": [["V", "1a", 0, 0, 0], ["V", "2m", 0.3688, 0, 0.6493], ["Ru", "1e", 0.5, 0.5, 0], ["Ru", "2n", 0.1144, 0.5, 0.3134]], "relaxed_in": "r²SCAN", "starting_structure": "a calculated one from the Alexandria database"}, "values": {"is_altermagnet": false, "largest_spin_moment_within_a_sphere_μB": 0.64}, "ground_state": {"method": "r²SCAN", "program": "dft", "energy_above_hull_meV_per_atom": 7, "magnetic_order": "antiferromagnetic"}, "notes_on_the_results": {"notes": ["It isn't an altermagnet, since a translation takes one spin's atoms to the other's, which makes the two spins' bands the same at every k-point. None of the orders that were searched is one.", "The remaining notes are on the crystal's structure and ground state.", "The crystal's relaxation began in space group Amm2 with 6 atoms in the primitive cell, and didn't keep that symmetry.", "Against the structure on which the magnetic orders were first compared, the lowest one's relaxation strains the crystal by up to 4.5% and shifts atoms by up to 0.13 Å."]}}